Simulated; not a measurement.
{"series": "CH3NC(CH3)NCH* + O* → CH3NC(CH3)NC* + OH*, on the clean faces of conductors", "what_changes": "the face", "about": "These values are gathered from the members' own records, and the series may have further members that aren't given here. A pair of members is compared in the methods that have both. The methods disagree on it if two put it in opposite orders, each by more than any stated margin, and it's otherwise too close to tell if one is within that margin. Signs are counted likewise. A percentage is null where the mean size is within the margin. Agreement between methods doesn't show that they're right.", "quantities": [{"quantity": "the reaction's energy, in eV", "methods_and_checks": ["Plane-wave PAW DFT. rev-vdW-DF2 made the structures and vibrations, from starts that learned potentials proposed, and r²SCAN+rVV10, optB88-vdW and RPBE are single points on those structures. optB88-vdW is close kin to rev-vdW-DF2, so their agreement shows little, and RPBE has no dispersion, so it binds large fragments too weakly. A star marks what is adsorbed. Each fragment is alone in its cell on a clean face, where a film that grows is crowded and rough. Energies are electronic, with no zero-point energy unless they say so. Against 9 binding energies of H, O and small molecules on Ru, Rh and Ir, derived from measurements, the mean absolute error was 0.33 eV (29% of the mean size) in rev-vdW-DF2, 0.49 (43%) in r²SCAN+rVV10, 0.33 (29%) in optB88-vdW and 0.29 (25%) in RPBE. In rev-vdW-DF2, all of them were too strong. RPBE's error is mostly that of NH₃ and two alkanes, which it binds too weakly or not at all. In rev-vdW-DF2, 7 differences between them of over 0.2 eV (0.61 on average) were 25% off, and 100% had the right sign. So rev-vdW-DF2 missed our pass mark (0.2 eV and 25%, with differences under 50% off and 85% right in sign). Trends between faces are barely tested. No measured case had a halogen, a precursor or a large ligand, or was on Mo or a compound."], "members": [{"member": "Co(0001)", "rev-vdW-DF2": 0.13, "r²SCAN+rVV10": 0.04, "optB88-vdW": 0.1, "RPBE": -0.1}, {"member": "Cu(111)", "rev-vdW-DF2": -0.44, "r²SCAN+rVV10": -0.38, "optB88-vdW": -0.43, "RPBE": -0.63}, {"member": "Ir(111)", "rev-vdW-DF2": 0.16, "r²SCAN+rVV10": 0.16, "optB88-vdW": 0.14, "RPBE": -0.1}, {"member": "Ni(111)", "rev-vdW-DF2": -0.16, "r²SCAN+rVV10": -0.19, "optB88-vdW": -0.19, "RPBE": -0.35}, {"member": "Rh(111)", "rev-vdW-DF2": 0.07, "r²SCAN+rVV10": 0.02, "optB88-vdW": 0.05, "RPBE": -0.08}, {"member": "Ru(0001)", "rev-vdW-DF2": 0.61, "r²SCAN+rVV10": 0.58, "optB88-vdW": 0.61, "RPBE": 0.43}, {"member": "Ru(10-15)", "rev-vdW-DF2": -0.07, "r²SCAN+rVV10": -0.12, "optB88-vdW": -0.04, "RPBE": -0.31}], "agreement": {"margin": 0.05, "all methods but RPBE": {"on_each_member's_sign": {"agree": 4, "disagree": 0, "too_close_to_tell": 3}, "on_each_pair's_order": {"agree": 19, "disagree": 0, "too_close_to_tell": 2}}, "all methods": {"on_each_member's_sign": {"agree": 3, "disagree": 3, "too_close_to_tell": 1}, "on_each_pair's_order": {"agree": 17, "disagree": 0, "too_close_to_tell": 4}}, "r²SCAN+rVV10 against rev-vdW-DF2": {"on_each_member's_sign": {"agree": 5, "disagree": 0, "too_close_to_tell": 2}, "on_each_pair's_order": {"agree": 19, "disagree": 0, "too_close_to_tell": 2}, "mean_difference": -0.0271, "mean_absolute_difference_as_percent_of_the_mean_size": 18.9, "mean_absolute_difference_in_changes_between_members_as_percent_of_their_mean_size": 14.3}, "optB88-vdW against rev-vdW-DF2": {"on_each_member's_sign": {"agree": 5, "disagree": 0, "too_close_to_tell": 2}, "on_each_pair's_order": {"agree": 19, "disagree": 0, "too_close_to_tell": 2}, "mean_difference": -0.00857, "mean_absolute_difference_as_percent_of_the_mean_size": 8.5, "mean_absolute_difference_in_changes_between_members_as_percent_of_their_mean_size": 7.0}, "RPBE against rev-vdW-DF2": {"on_each_member's_sign": {"agree": 4, "disagree": 3}, "on_each_pair's_order": {"agree": 17, "disagree": 0, "too_close_to_tell": 4}, "mean_difference": -0.206, "mean_absolute_difference_as_percent_of_the_mean_size": 87.8, "mean_absolute_difference_in_changes_between_members_as_percent_of_their_mean_size": 12.3}}}, {"quantity": "the barrier, as the rise from the reactants to the highest of them, the top and the products, in eV", "methods_and_checks": ["Plane-wave PAW DFT. rev-vdW-DF2 made the structures and vibrations, from starts that learned potentials proposed, and r²SCAN+rVV10, optB88-vdW and RPBE are single points on those structures. optB88-vdW is close kin to rev-vdW-DF2, so their agreement shows little, and RPBE has no dispersion, so it binds large fragments too weakly. A star marks what is adsorbed. Each fragment is alone in its cell on a clean face, where a film that grows is crowded and rough. Energies are electronic, with no zero-point energy unless they say so. Against 15 barriers of small molecules on Ru, Rh, Ir and NiAl, derived from measurements (three are those of functionals that match molecular beams, one of them RPBE), the mean absolute error was 0.41 eV (46% of the mean size) in rev-vdW-DF2, 0.50 (55%) in r²SCAN+rVV10, 0.35 (39%) in optB88-vdW and 0.16 (18%) in RPBE. On average rev-vdW-DF2 put the 7 from the gas 0.56 eV (77%) too low, the 5 splittings on the surface 0.29 eV (31%) too low and the 3 recombinations 0.28 eV (22%) too high. In rev-vdW-DF2, 29 differences between them of over 0.2 eV (0.87 on average) were 58% off, and 86% had the right sign. So rev-vdW-DF2 missed our pass mark (0.2 eV and 25%, with differences under 50% off and 85% right in sign). RPBE met it. Trends between faces are barely tested. No measured case had a halogen, a precursor or a large ligand, or was on Mo or a silicide."], "members": [{"member": "Co(0001)", "rev-vdW-DF2": 1.3, "r²SCAN+rVV10": 1.23, "optB88-vdW": 1.35, "RPBE": 1.32}, {"member": "Cu(111)", "rev-vdW-DF2": 0.84, "r²SCAN+rVV10": 1.07, "optB88-vdW": 0.8, "RPBE": 0.62}, {"member": "Ir(111)", "rev-vdW-DF2": 1.49, "r²SCAN+rVV10": 1.67, "optB88-vdW": 1.48, "RPBE": 1.38}, {"member": "Ni(111)", "rev-vdW-DF2": 1.38, "r²SCAN+rVV10": 1.3, "optB88-vdW": 1.4, "RPBE": 1.39}, {"member": "Rh(111)", "rev-vdW-DF2": 1.53, "r²SCAN+rVV10": 1.59, "optB88-vdW": 1.53, "RPBE": 1.51}, {"member": "Ru(0001)", "rev-vdW-DF2": 1.76, "r²SCAN+rVV10": 1.84, "optB88-vdW": 1.81, "RPBE": 1.71}, {"member": "Ru(10-15)", "rev-vdW-DF2": 1.33, "r²SCAN+rVV10": 1.4, "optB88-vdW": 1.32, "RPBE": 1.12}], "agreement": {"margin": 0.05, "all methods but RPBE": {"on_each_member's_sign": {"agree": 7, "disagree": 0}, "on_each_pair's_order": {"agree": 17, "disagree": 1, "too_close_to_tell": 3}}, "all methods": {"on_each_member's_sign": {"agree": 7, "disagree": 0}, "on_each_pair's_order": {"agree": 16, "disagree": 3, "too_close_to_tell": 2}}, "r²SCAN+rVV10 against rev-vdW-DF2": {"on_each_member's_sign": {"agree": 7, "disagree": 0}, "on_each_pair's_order": {"agree": 18, "disagree": 0, "too_close_to_tell": 3}, "mean_difference": 0.0671, "mean_absolute_difference_as_percent_of_the_mean_size": 8.0, "mean_absolute_difference_in_changes_between_members_as_percent_of_their_mean_size": 42.9}, "optB88-vdW against rev-vdW-DF2": {"on_each_member's_sign": {"agree": 7, "disagree": 0}, "on_each_pair's_order": {"agree": 17, "disagree": 0, "too_close_to_tell": 4}, "mean_difference": 0.00857, "mean_absolute_difference_as_percent_of_the_mean_size": 1.9, "mean_absolute_difference_in_changes_between_members_as_percent_of_their_mean_size": 12.4}, "RPBE against rev-vdW-DF2": {"on_each_member's_sign": {"agree": 7, "disagree": 0}, "on_each_pair's_order": {"agree": 17, "disagree": 0, "too_close_to_tell": 4}, "mean_difference": -0.0829, "mean_absolute_difference_as_percent_of_the_mean_size": 6.6, "mean_absolute_difference_in_changes_between_members_as_percent_of_their_mean_size": 37.0}}}]}